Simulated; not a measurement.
{"formula": "BaGa2O4", "space_group": "C2", "property": "Bader charges", "method": {"name": "r²SCAN, with Bader's analysis of the density", "program": "our DFT code", "known_error": "In our tests on over 100 crystals, our DFT code's and VASP's mean charges of an element differed by 0.01 e in the median, and by about 0.3 e at most, in perchlorates, where our DFT code's match a calculation with all the electrons."}, "notes": ["A Bader charge is not an oxidation state: in a salt it's usually smaller, and in an alloy it also counts how the atoms share the space.", "Our own script averages the atoms' charges, and gives any maximum of the density on a bond between two like atoms of a non-metal or metalloid to those atoms.", "The remaining notes are on the crystal's structure and ground state.", "The gap in r²SCAN is typically 20 to 30% too narrow, by our tests."], "values": {"mean_charges_e": {"Ba": 1.65, "Ga": 1.89, "O": -1.36}, "mean_basin_volumes_Å3": {"Ba": 26.8, "Ga": 9.6, "O": 18.6}}, "structure": {"cell": {"a": 5.501, "b": 10.366, "c": 8.57, "beta": 95.6}, "sites": [["Ba", "2a", 0, 0, 0], ["Ba", "2b", 0, 0.0782, 0.5], ["Ga", "4c", -0.0052, 0.7412, 0.3113], ["Ga", "4c", 0.0647, 0.319, 0.1838], ["O", "2a", 0, 0.4062, 0], ["O", "2b", 0, 0.6568, 0.5], ["O", "4c", 0.166, 0.9026, 0.7097], ["O", "4c", 0.1878, 0.2616, 0.7172], ["O", "4c", 0.2499, 0.6655, 0.8245]], "relaxed_in": "r²SCAN", "starting_structure": "a calculated one from the Alexandria database"}, "ground_state": {"method": "r²SCAN", "program": "our DFT code", "energy_above_hull_meV_per_atom": 129, "magnetic_order": "none"}, "notes_on_the_results": {"notes": ["The remaining notes are on the crystal's structure and ground state.", "The crystal lies 129 meV per atom above another structure of this formula, one built by analogy with a form of BaFe₂O₄, in space group Cmc2_1."]}, "run_times": {"this_property": ["Our DFT code, r²SCAN single point with Bader charges (14 atoms, 196 k-points): 10 s on 16 vCPUs (AMD EPYC)."]}}